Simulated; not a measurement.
{"formula": "LaSc3Ni8", "space_group": "P3m1", "property": "Bader charges", "method": {"name": "r²SCAN, with Bader's analysis of the density", "program": "our DFT code", "known_error": "In our tests on over 100 crystals, our DFT code's and VASP's mean charges of an element differed by 0.01 e in the median, and by about 0.3 e at most, in perchlorates, where our DFT code's match a calculation with all the electrons."}, "notes": ["Sites are numbered by element in the order of the structure's list, and are given only where an element's atoms differ by 0.05 e or more.", "A Bader charge is not an oxidation state: in a salt it's usually smaller, and in an alloy it also counts how the atoms share the space.", "Our own script averages the atoms' charges, and gives any maximum of the density on a bond between two like atoms of a non-metal or metalloid to those atoms.", "Electrons between the atoms, as in an electride, count as an atom's unless the density has a maximum there."], "structure": {"cell": {"a": 4.928, "c": 8.099}, "sites": [["La", "1a", 0, 0, 0], ["Sc", "1a", 0, 0, 0.381], ["Sc", "1b", "1/3", "2/3", 0.4896], ["Sc", "1b", "1/3", "2/3", 0.8498], ["Ni", "1c", "2/3", "1/3", 0.4294], ["Ni", "1c", "2/3", "1/3", 0.9281], ["Ni", "3d", 0.499, 0.501, 0.1917], ["Ni", "3d", 0.8319, 0.1681, 0.6727]], "relaxed_in": "r²SCAN", "starting_structure": "a calculated one from the Alexandria database"}, "values": {"mean_charges_e": {"La": 1.08, "Sc": 1.49, "Ni": -0.69}, "charges_of_unlike_sites_e": {"Ni1": -0.68, "Ni2": -0.65, "Ni3": -0.66, "Ni4": -0.75}, "mean_basin_volumes_Å3": {"La": 19.3, "Sc": 10.9, "Ni": 14.8}}, "ground_state": {"method": "r²SCAN", "program": "our DFT code", "energy_above_hull_meV_per_atom": 59, "magnetic_order": "none"}, "run_times": {"this_property": ["Our DFT code, r²SCAN single point with Bader charges (12 atoms, 600 k-points): 42 s on 4 vCPUs (AMD EPYC)."]}}